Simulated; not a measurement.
{"formula": "Sc3Pt4Ga4", "space_group": "Immm", "property": "electric field gradients and quadrupole couplings", "method": {"name": "r²SCAN", "program": "dft", "known_error": "These runs use's own PAW data, which differ from the ground state's."}, "notes": ["The gradients are for atoms at rest. Vzz is the tensor's principal value of largest size. A coupling is the size of eQVzz/h, for the isotope's tabulated quadrupole moment Q (Stone, IAEA, INDC(NDS)-0833, 2021). A site's number counts its element's sites in the structure's order.", "Spin–orbit coupling is left out, which can move the gradients at and beside Pt. In our tests it moved some heavy elements' by next to nothing, and Bi's in Bi₂Se₃ by over half."], "caution": "Some of these results are doubtful; see the notes after them.", "values": {"sites": {"Sc1": {"Vzz_1e21_V_per_m2": 3.17, "asymmetry": 0.41, "isotope": "45Sc", "quadrupole_coupling_size_MHz": 16.9, "highest_NQR_line_MHz": 3.56}, "Sc2": {"Vzz_1e21_V_per_m2": 3.17, "asymmetry": 0.43, "isotope": "45Sc", "quadrupole_coupling_size_MHz": 16.8, "highest_NQR_line_MHz": 3.54}, "Pt1": {"Vzz_1e21_V_per_m2": 30.8, "asymmetry": 0.54, "Vzz_axis": "along a"}, "Pt2": {"Vzz_1e21_V_per_m2": 12.2, "asymmetry": 0.36, "Vzz_axis": "along a"}, "Ga": {"Vzz_1e21_V_per_m2": -5.23, "asymmetry": 0.0, "isotope": "69Ga", "quadrupole_coupling_size_MHz": 21.6, "highest_NQR_line_MHz": 10.8}}}, "structure": {"cell": {"a": 3.611, "b": 7.374, "c": 14.453}, "sites": [["Sc", "2a", 0, 0, 0], ["Sc", "4j", 0.5, 0, 0.3858], ["Pt", "4h", 0, 0.1997, 0.5], ["Pt", "4i", 0, 0, 0.2282], ["Ga", "8l", 0, 0.2944, 0.3321]], "relaxed_in": "r²SCAN", "starting_structure": "a calculated one from the Alexandria database"}, "ground_state": {"method": "r²SCAN", "program": "dft", "energy_above_hull_meV_per_atom": 93, "magnetic_order": "none"}, "notes_on_the_results": {"notes": ["By Löwdin's projections in the DFT code, Pt1's d orbitals hold 9.03 electrons, and dxy + dx²−y² − (dxz + dyz)/2 − dz² is −0.04, with z along the axis of Vzz; Pt2's d orbitals hold 9.01 electrons, and dxy + dx²−y² − (dxz + dyz)/2 − dz² is +0.01, with z along the axis of Vzz. These counts move charge from anions to cations, so they compare only between sites with like neighbours, and to about 0.03 electron. A positive imbalance makes Vzz more positive, but uneven p orbitals, which aren't counted, often outweigh it.", "The gradient at Pt1 and Pt2 is what is left of large parts that cancel.", "At Sc1, Sc2 and Ga, a coarser mesh of k-points may change the gradient by up to a quarter, or by 0.04 × 10²¹ V/m² where it is small.", "We haven't compared a gradient at Pt1 and Pt2 with measurement, so the known error doesn't cover it."]}, "run_times": {"this_property": ["r²SCAN single point with electric field gradients (11 atoms, 1,080 k-points): 2.5 min on 4 vCPUs (Intel Xeon).", "r²SCAN single point with electric field gradients on a coarser k-mesh as a check (11 atoms, 540 k-points): 64 s on 4 vCPUs (Intel Xeon).", "r²SCAN single point (11 atoms, 540 k-points): 17 s on 16 vCPUs (AMD EPYC).", "Together these used 19 vCPU-minutes."]}}